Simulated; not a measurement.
{"formula": "Co2Te3", "space_group": "R-3c", "property": "magnetic ground state among collinear orders", "method": {"name": "r²SCAN", "program": "dft", "known_error": "On metals of V to Ni other than oxides and halides in our tests, it told rightly whether a magnet has a net moment or is an antiferromagnet in 82 of 96, made strong magnets' net moments 14% too large on average, and gave moments to 13 of 22 that have no magnetic order. Its competing phases and elements may have used any of our builds. Put on one zero, their energies agreed within 0.13 meV per atom in nine of ten, but about one magnetic run in fifty ended in another state."}, "notes": ["The moments are spins alone, and a site's is that within a sphere whose radius is about 0.4 of its atom's shortest bond.", "The values with spin–orbit coupling rest on a further run, with no atom moved and the spins started along c. All the others leave it out.", "The polarisation is averaged over about 0.1 eV.", "Moments that are too large can reverse the polarisation's sign, as they do in iron.", "In our tests r²SCAN made most magnetic metals' net moments too large, a few by over half. A weak moment can be several times too large, and even a large one may not be real.", "r²SCAN puts the magnetic metals Cr, Fe and Co too low in energy beside many of their compounds, so this crystal's energy above the hull may be too high."], "caution": "Some of these results are doubtful; see the notes after them.", "values": {"magnetic_order": "ferromagnetic", "kind_of_order_is_decided_in_this_method": false, "net_moment_μB_per_formula_unit": 1.95, "magnetisation_T": 0.22, "site_moments_μB": {"Co": 1.14, "Te": -0.05}, "spin_polarisation_at_fermi_level_percent": 43, "with_spin_orbit": {"sizes_of_spin_moments_μB": {"Co": 1.15}, "net_spin_moment_μB_per_formula_unit": 1.95}, "without_it_on_the_same_k_points": {"sizes_of_spin_moments_μB": {"Co": 1.15}, "net_spin_moment_μB_per_formula_unit": 1.96}, "list_of_orders": [{"order": "parallel spins", "energy_meV_per_magnetic_atom": 0}, {"order": "spins opposed in all of the Co–Co pairs at 2.80 Å and all at 3.90 Å", "energy_meV_per_magnetic_atom": 18.7}, {"order": "spins opposed in all of the Co–Co pairs at 2.80 Å and half at 3.90 Å", "energy_meV_per_magnetic_atom": 44}, {"order": "spins opposed in none of the Co–Co pairs at 2.80 Å and 1/3 at 3.90 Å", "energy_meV_per_magnetic_atom": 60}]}, "structure": {"cell": {"a": 6.751, "c": 15.927}, "sites": [["Co", "12c", 0, 0, 0.162], ["Te", "18e", 0.3247, 0, 0.25]], "relaxed_in": "r²SCAN", "starting_structure": "a calculated one from the Alexandria database"}, "ground_state": {"method": "r²SCAN", "program": "dft", "energy_above_hull_meV_per_atom": 73}, "notes_on_the_results": {"notes": ["By their coarse meshes of k-points, the list's energies can be several meV off.", "The magnetic order is undecided, since the lowest states are too close to rank with confidence. One of them has a net moment of 0.9 μB per formula unit, and the values are for another.", "This is the lowest state found from 23 collinear starts. The list's distances and energies, per Co, are from rougher runs with fewer k-points, on one structure close to the final one. With the two compared states relaxed and with the full k-points, the best other state lies 11.6 meV per Co higher.", "The best other state has relaxed into a structure that differs from the ground state's by a strain of up to 2.2% and shifts of up to 0.11 Å. A start with parallel spins that is relaxed from there falls into another state of its spins, and reaches no clearly lower form.", "It isn't a half-metal: the minority spin has a gap of 0.11 eV, but the Fermi level lies 0.13 eV above it."]}}